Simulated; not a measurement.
{"formula": "Mg2As2O7", "space_group": "C2/m", "property": "large polarons", "method": {"name": "r²SCAN, by Fröhlich's model and Feynman's solution of it, from the band masses, the Born charges and the vibrations at Γ", "program": "dft", "known_error": "In our tests on six simple semiconductors and halides, the electrons' coupling lay within 20% of the value that follows from measurements in five (listed by Devreese, arXiv:cond-mat/0004497) and was half of it in CuCl (whose measured phonon we took from memory), and holes, edges of d or f bands and compounds of Pb, Bi or Po weren't tested."}, "notes": ["The remaining notes are on the crystal's structure and ground state.", "The gap in r²SCAN is typically 20 to 30% too narrow, by our tests."], "values": {"electron_frohlich_coupling": null, "electron_polaron_binding_meV": null, "electron_polaron_mass_m_e": null, "hole_frohlich_coupling": null, "hole_polaron_binding_meV": null, "hole_polaron_mass_m_e": null, "mean_longitudinal_polar_phonon_meV": null}, "structure": {"cell": {"a": 6.564, "b": 8.528, "c": 4.773, "beta": 103.41}, "sites": [["Mg", "4g", 0, 0.3109, 0], ["As", "4i", 0.2344, 0, 0.4014], ["O", "2c", 0, 0, 0.5], ["O", "4i", 0.4025, 0, 0.7255], ["O", "8j", 0.2338, 0.1639, 0.2093]], "relaxed_in": "r²SCAN", "starting_structure": "a measured one from the Crystallography Open Database"}, "ground_state": {"method": "r²SCAN", "program": "dft", "energy_above_hull_meV_per_atom": 0, "magnetic_order": "none"}, "notes_on_the_results": {"notes": ["A vibration at Γ is imaginary, at 83i cm⁻¹, so the crystal would distort. That vibration's kinetic energy is 95% O. The model can't be solved with that vibration. ε∞, which doesn't depend on the vibrations, is 2.97."]}, "run_times": {"this_property": ["r²SCAN DFPT Γ-point phonons, permittivity and Born charges with their ground state (11 atoms, 80 k-points, 80-point k-mesh for the density and further k-points of its own for the field's response): 18 s on 16 vCPUs (AMD EPYC).", "r²SCAN single point with band energies, 4 runs (11 atoms, 80 k-points): from 6 s (bands at 16 k-points) to 12 s (bands at 105 k-points) on 4 vCPUs (AMD EPYC), summing to 32 s.", "Together these used 6.9 vCPU-minutes."]}}